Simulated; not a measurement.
{"formula": "BaYSe2F", "space_group": "P4/mmm", "property": "spin–orbit splittings at the band edges", "method": {"name": "r²SCAN with spin–orbit coupling", "program": "dft", "known_error": "In our tests on 11 semiconductors with no atom heavier than tellurium, r²SCAN's split-off energies were typically 5% under the measured ones (in Carrier and Wei, arXiv:cond-mat/0403409), while its gaps are usually too narrow, and its spin splittings have had only one test against measurement (Sakano et al., arXiv:1205.3005)."}, "notes": ["The bands, and so the gap, were made self-consistent with spin–orbit coupling, with no atom moved.", "The crystal has an inversion, which with time reversal keeps every level twofold, so no band's spins are split.", "The remaining notes are on the crystal's structure and ground state.", "The gap in r²SCAN+rVV10 is typically 20 to 30% too narrow, by our tests."], "values": {"r²SCAN_gap_without_the_coupling_eV": 1.97, "r²SCAN_gap_with_the_coupling_eV": 1.96, "valence_top_at": "A", "conduction_bottom_at": "Γ", "valence_spin_splitting_meV": 0, "valence_spin_splitting_coefficient_α_eV_Å": 0, "conduction_spin_splitting_meV": 0, "conduction_spin_splitting_coefficient_α_eV_Å": 0}, "structure": {"cell": {"a": 5.564, "c": 4.335}, "sites": [["Ba", "1a", 0, 0, 0], ["Y", "1d", 0.5, 0.5, 0.5], ["Se", "2e", 0, 0.5, 0.5], ["F", "1c", 0.5, 0.5, 0]], "relaxed_in": "r²SCAN+rVV10", "starting_structure": "a calculated one from the Alexandria database"}, "ground_state": {"method": "r²SCAN+rVV10", "program": "dft", "energy_above_hull_meV_per_atom": 53, "magnetic_order": "none"}, "notes_on_the_results": {"notes": ["Without the coupling, neither edge is a threefold level that lies clear of the other bands, so no split-off energy is given."]}, "run_times": {"this_property": ["r²SCAN single point, 2 runs (5 atoms): 5 s (72 k-points) and 9 s (300 k-points) on 4 vCPUs (AMD EPYC).", "r²SCAN single point with band energies, 2 runs (5 atoms, 72 k-points): 7 s (bands at 6 k-points) and 8 s (bands at 55 k-points) on 4 vCPUs (AMD EPYC).", "r²SCAN+SOC single point with band energies (5 atoms, 72 k-points, with a search for the band edges over many further k-points): 6 s on 16 vCPUs (AMD EPYC).", "Together these used 3.5 vCPU-minutes."]}}